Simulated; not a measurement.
{"material": "amorphous SiO₂/largely crystalline HfO₂ with an oxide layer of 75% Sn and 25% Ag", "family": "dipole layers between amorphous silica and largely crystalline hafnia", "design": {"dopant": "Sn", "codopant": "Ag", "share": 25}, "added_cations_1e14_per_cm2": {"Ag": 1.81, "Sn": 5.44}, "method": "Learned potentials made this structure. NEP89 quenched the two films, and PET-MAD relaxed them, and then, with every mass set to 25 u, melted the middle of the stack at 5000 K, held it at 3200 K for 4.5 ps, cooled it to 1400 K in 9 ps and then to 100 K, and relaxed it. r²SCAN at 500 eV (PAW, Γ point, dipole correction) then relaxed it for up to 12 steps, towards 0.12 eV/Å. Atoms tagged 0 stayed where the potentials put them, and those tagged 2 moved as one body. The undoped stacks' and crystalline oxides' values were calculated beforehand in the DFT code, with the same PAW files. A threshold shift is the vacuum step of a blank, which is the same stack with a layer of HfO₂, less this stack's.", "check_against_measurements": "This method missed its check: for six elements, differences between mean shifts were 0.32 V off, where 0.25 was allowed and predicting no change gives 0.44. That supports a large change's direction, and not its size. The other quantities are unchecked. No measured shift was compared for Ag. No measured shift was compared for Sn.", "limits": "There is no silicon channel, gate metal or fixed charge, and the layer was put at the interface by hand. The potentials have no explicit long-range electrostatics. PET-MAD's energies favour large dipoles more than r²SCAN's do, so it probably exaggerates differences between layers. The slab's free faces can set its gap. The melt's height is fixed by an assumed volume for each oxide, which the added thickness mostly repeats.", "note": "This is one small glass. Its step scatters from glass to glass by 0.6 to 1.2 V, depending on the layer, so only the mean of many is a prediction. A state's shares are as the DFT code divides it among the atoms, and another division would give other shares.", "zero_of_the_shifts": "The blank only adds HfO₂ to HfO₂, which should shift nothing, yet its vacuum step lies 0.26 ± 0.05 V from that of the stack with no layer, for an unknown cause. So the zero of these shifts is unsure by about that much, and those from the blank were mostly more negative than the measured ones. This layer's mean shift is negative from the blank and positive from the stack with no layer, so the calculation doesn't show which way it moves a threshold.", "threshold_shift_of_all_cells_V": {"mean": -0.268, "standard_error": 0.071, "cells": 116, "mean_from_the_stack_with_no_layer": 0.018}, "left_out_of_the_mean_because": "the gap was under 0.2 eV", "r2SCAN": {"vacuum_step_hafnia_less_silica_eV": -1.562, "slab_gap_eV": 0.083, "highest_filled_state_shares": {"Si": 0.01, "O": 0.49, "Hf": 0.02, "Ag": 0.32, "Sn": 0.16}, "lowest_empty_state_shares": {"Si": 0.01, "O": 0.51, "Hf": 0.03, "Ag": 0.18, "Sn": 0.27}, "threshold_shift_V": -0.221, "largest_force_left_eV_per_angstrom": 0.062, "dopants": {"Ag": {"effective_coordination_number": 2.49, "oxygen_bond_angstrom": 2.178, "share_of_its_oxygens_on_Si": 0.33, "share_of_its_oxygens_on_Hf": 0.67}, "Sn": {"effective_coordination_number": 4.99, "oxygen_bond_angstrom": 2.068, "share_of_its_oxygens_on_Si": 0.18, "share_of_its_oxygens_on_Hf": 0.77}}, "Si_O_Si_bridges": 42, "oxygens_on_one_Si": 12, "O_O_bonds": 0}, "structure_from_the_learned_potentials": {"cell_angstrom": [10.5, 10.5, 29.0], "elements": "Si Si Si O O Si O Si O O O O O Si O Si O Si O O O Si O O Si O O O O O Si Si Si O Si Si O Si O O O O Si O Si O O O O O Si Si O O O Si Si O O O Si O O Si O O O O O O O O O O Hf O Hf Hf Hf O O Hf O O O O O O Hf Hf O Hf Hf O O Hf Hf O O Hf Hf Hf O O O Hf O Hf O Hf Hf O O O O O Hf O O Hf O O O O O O O O O O Hf O O O O O Hf O O Hf O O O Hf Ag O O O O O Sn Sn O Sn O O O O O Sn Ag O Sn O Sn", "tags": "011111111000010101011101111100100011001111100111110000000001000010010111211122221121122112212122121221212111221211121122111121211211222121222221111111111111111111111", "positions_angstrom": [[6.223, 4.49, 6.424], [5.857, 4.395, 9.512], [8.185, 2.56, 10.456], [1.538, 4.896, 15.141], [3.262, 10.188, 17.333], [0.594, 5.79, 10.98], [0.771, 4.879, 9.624], [0.881, 8.02, 17.435], [9.571, 5.659, 11.518], [4.187, 0.811, 5.773], [7.568, 8.087, 5.875], [6.368, 3.982, 7.952], [7.666, 4.291, 5.676], [3.268, 9.063, 12.496], [9.73, 7.758, 7.356], [3.988, 2.52, 11.0], [4.166, 2.169, 7.968], [9.681, 2.343, 13.194], [9.373, 4.705, 7.61], [8.72, 2.542, 11.95], [2.363, 2.131, 10.969], [1.696, 0.932, 11.856], [4.89, 8.663, 6.228], [6.178, 9.812, 18.745], [8.605, 6.915, 11.922], [5.729, 6.024, 9.85], [7.902, 7.144, 10.5], [6.388, 9.123, 10.315], [3.679, 10.112, 8.067], [10.27, 10.38, 7.084], [7.198, 10.233, 9.36], [9.988, 9.17, 8.098], [6.169, 7.696, 6.684], [6.127, 0.39, 8.249], [6.503, 7.503, 9.841], [0.665, 5.076, 13.81], [9.416, 6.224, 5.327], [9.2, 7.764, 5.821], [9.422, 3.017, 9.544], [1.406, 5.303, 12.357], [3.028, 8.774, 10.854], [7.66, 9.094, 14.505], [1.484, 8.841, 10.284], [8.571, 9.499, 8.775], [10.389, 3.931, 8.623], [7.51, 6.432, 13.074], [7.707, 1.04, 10.164], [7.003, 3.666, 10.394], [0.923, 7.331, 10.607], [8.811, 1.702, 14.338], [9.216, 4.729, 5.98], [3.746, 9.859, 6.447], [6.428, 7.874, 8.308], [5.076, 3.48, 5.818], [2.205, 9.547, 5.906], [0.645, 10.102, 5.75], [0.906, 2.618, 6.081], [0.977, 9.071, 8.718], [0.717, 1.18, 5.279], [4.426, 3.782, 10.01], [3.995, 2.358, 6.347], [5.842, 6.102, 6.386], [2.51, 2.918, 5.955], [4.596, 0.791, 8.73], [4.58, 1.127, 10.292], [0.59, 2.769, 7.701], [10.373, 3.712, 5.404], [0.925, 10.219, 11.024], [10.183, 8.895, 5.055], [0.918, 8.105, 15.862], [4.487, 2.774, 12.476], [2.002, 8.33, 13.237], [9.75, 4.648, 22.122], [2.029, 6.86, 17.732], [0.189, 8.392, 13.971], [7.334, 6.603, 15.739], [1.002, 0.513, 22.415], [6.25, 8.422, 23.512], [2.746, 3.175, 23.515], [6.25, 9.895, 22.123], [2.532, 1.796, 18.696], [8.619, 3.398, 17.962], [6.25, 1.923, 21.93], [7.397, 3.188, 19.558], [9.935, 4.744, 18.779], [4.498, 1.878, 23.887], [1.0, 1.883, 23.888], [4.439, 0.529, 20.316], [6.134, 1.494, 19.706], [9.75, 3.177, 23.515], [2.752, 9.898, 22.129], [9.673, 6.565, 19.723], [6.247, 3.174, 23.514], [4.623, 5.895, 20.423], [1.0, 7.131, 23.888], [9.753, 8.426, 23.516], [8.433, 0.139, 15.491], [2.75, 1.926, 21.929], [9.031, 10.118, 17.338], [4.5, 0.511, 22.414], [4.498, 5.76, 22.408], [6.692, 8.242, 19.874], [6.253, 7.172, 21.925], [4.865, 3.258, 19.631], [7.996, 1.879, 23.886], [9.599, 10.444, 19.159], [6.238, 6.952, 18.534], [2.717, 10.341, 19.343], [8.001, 7.128, 23.881], [0.999, 5.765, 22.412], [6.112, 4.864, 19.436], [0.996, 4.325, 23.941], [5.34, 1.622, 17.758], [9.928, 1.951, 18.631], [5.312, 8.268, 16.198], [4.499, 4.32, 23.936], [0.691, 5.27, 16.974], [1.089, 6.199, 20.276], [9.756, 1.928, 21.931], [2.751, 8.424, 23.514], [10.089, 7.048, 17.77], [10.017, 3.894, 13.691], [8.654, 8.442, 19.688], [6.869, 3.855, 14.537], [7.998, 4.321, 23.937], [7.845, 5.886, 20.292], [9.752, 9.898, 22.128], [7.934, 0.526, 20.252], [4.941, 6.244, 14.705], [6.249, 4.645, 22.122], [2.988, 6.662, 19.579], [4.245, 5.351, 18.087], [4.502, 7.126, 23.881], [2.749, 7.175, 21.928], [9.761, 7.177, 21.928], [1.84, 4.057, 17.957], [7.999, 5.76, 22.41], [0.936, 0.424, 20.271], [2.747, 4.648, 22.126], [8.0, 0.51, 22.415], [4.502, 9.568, 23.939], [7.999, 9.57, 23.94], [1.002, 9.574, 23.945], [5.545, 6.167, 16.654], [4.744, 4.534, 13.493], [4.732, 8.648, 13.018], [9.401, 4.49, 16.297], [7.912, 1.979, 16.75], [0.592, 1.635, 12.82], [2.88, 0.167, 12.697], [6.148, 7.856, 14.271], [5.201, 10.106, 16.99], [10.283, 10.142, 14.728], [8.306, 5.22, 14.724], [4.429, 3.499, 16.063], [6.722, 4.521, 17.468], [10.103, 6.298, 14.228], [9.441, 8.186, 12.411], [6.137, 0.566, 15.471], [3.725, 3.238, 17.926], [1.675, 0.07, 15.826], [3.551, 8.481, 19.547], [6.185, 2.569, 15.92], [0.913, 9.244, 18.481], [0.991, 2.84, 19.773]]}, "structure_after_r2SCAN": {"cell_angstrom": [10.5, 10.5, 29.0], "elements": "Si Si Si O O Si O Si O O O O O Si O Si O Si O O O Si O O Si O O O O O Si Si Si O Si Si O Si O O O O Si O Si O O O O O Si Si O O O Si Si O O O Si O O Si O O O O O O O O O O Hf O Hf Hf Hf O O Hf O O O O O O Hf Hf O Hf Hf O O Hf Hf O O Hf Hf Hf O O O Hf O Hf O Hf Hf O O O O O Hf O O Hf O O O O O O O O O O Hf O O O O O Hf O O Hf O O O Hf Ag O O O O O Sn Sn O Sn O O O O O Sn Ag O Sn O Sn", "tags": "011111111000010101011101111100100011001111100111110000000001000010010111211122221121122112212122121221212111221211121122111121211211222121222221111111111111111111111", "positions_angstrom": [[6.223, 4.49, 6.424], [5.891, 4.4, 9.515], [8.199, 2.55, 10.446], [1.613, 4.726, 15.071], [3.358, 9.994, 17.217], [0.694, 5.745, 10.923], [0.854, 4.845, 9.572], [0.946, 7.833, 17.331], [9.665, 5.607, 11.442], [4.187, 0.811, 5.773], [7.568, 8.087, 5.875], [6.368, 3.982, 7.952], [7.666, 4.291, 5.676], [3.362, 9.015, 12.412], [9.73, 7.758, 7.356], [4.032, 2.488, 10.992], [4.166, 2.169, 7.968], [9.732, 2.267, 13.14], [9.373, 4.705, 7.61], [8.736, 2.492, 11.941], [2.414, 2.105, 10.982], [1.766, 0.88, 11.844], [4.89, 8.663, 6.228], [6.256, 9.663, 18.612], [8.697, 6.86, 11.826], [5.771, 6.023, 9.886], [7.988, 7.122, 10.419], [6.433, 9.1, 10.33], [3.679, 10.112, 8.067], [10.27, 10.38, 7.084], [7.202, 10.23, 9.351], [9.988, 9.17, 8.098], [6.169, 7.696, 6.684], [6.127, 0.39, 8.249], [6.556, 7.496, 9.828], [0.756, 4.977, 13.735], [9.416, 6.224, 5.327], [9.2, 7.764, 5.821], [9.443, 3.033, 9.568], [1.497, 5.215, 12.295], [3.107, 8.769, 10.774], [7.769, 8.955, 14.392], [1.545, 8.813, 10.245], [8.571, 9.499, 8.775], [10.389, 3.931, 8.623], [7.606, 6.347, 12.976], [7.71, 1.045, 10.14], [7.03, 3.669, 10.406], [1.039, 7.284, 10.581], [8.889, 1.619, 14.302], [9.216, 4.729, 5.98], [3.746, 9.859, 6.447], [6.428, 7.874, 8.308], [5.076, 3.48, 5.818], [2.205, 9.547, 5.906], [0.645, 10.102, 5.75], [0.906, 2.618, 6.081], [0.977, 9.071, 8.718], [0.717, 1.18, 5.279], [4.467, 3.778, 10.05], [3.995, 2.358, 6.347], [5.842, 6.102, 6.386], [2.51, 2.918, 5.955], [4.596, 0.791, 8.73], [4.614, 1.106, 10.296], [0.59, 2.769, 7.701], [10.373, 3.712, 5.404], [0.992, 10.168, 11.032], [10.183, 8.895, 5.055], [0.989, 8.004, 15.776], [4.539, 2.691, 12.484], [2.13, 8.238, 13.163], [9.805, 4.504, 21.958], [2.104, 6.674, 17.588], [0.312, 8.297, 13.874], [7.455, 6.465, 15.648], [1.056, 0.369, 22.251], [6.305, 8.278, 23.348], [2.801, 3.031, 23.35], [6.305, 9.751, 21.959], [2.622, 1.607, 18.501], [8.644, 3.25, 17.817], [6.305, 1.779, 21.766], [7.459, 3.021, 19.427], [10.051, 4.482, 18.71], [4.553, 1.734, 23.723], [1.055, 1.739, 23.724], [4.496, 0.366, 20.152], [6.21, 1.329, 19.563], [9.805, 3.033, 23.351], [2.806, 9.754, 21.965], [9.73, 6.381, 19.608], [6.302, 3.03, 23.35], [4.678, 5.722, 20.257], [1.055, 6.987, 23.724], [9.808, 8.282, 23.352], [8.528, -0.005, 15.373], [2.805, 1.782, 21.765], [9.071, 9.912, 17.227], [4.555, 0.367, 22.25], [4.553, 5.616, 22.244], [6.739, 8.095, 19.75], [6.308, 7.028, 21.761], [4.92, 3.093, 19.49], [8.051, 1.735, 23.722], [9.635, 10.199, 19.028], [6.293, 6.808, 18.41], [2.83, 10.128, 19.199], [8.056, 6.984, 23.717], [1.054, 5.621, 22.248], [6.172, 4.696, 19.304], [1.051, 4.181, 23.777], [5.419, 1.465, 17.616], [9.986, 1.75, 18.424], [5.426, 8.149, 16.069], [4.553, 4.176, 23.772], [0.773, 5.083, 16.892], [1.151, 6.032, 20.12], [9.811, 1.784, 21.767], [2.806, 8.28, 23.35], [10.167, 6.83, 17.653], [10.061, 3.834, 13.62], [8.71, 8.26, 19.549], [6.945, 3.755, 14.436], [8.053, 4.177, 23.773], [7.902, 5.711, 20.129], [9.807, 9.754, 21.964], [8.008, 0.361, 20.098], [5.054, 6.147, 14.568], [6.304, 4.501, 21.958], [3.05, 6.482, 19.436], [4.338, 5.167, 17.892], [4.556, 6.982, 23.717], [2.804, 7.031, 21.764], [9.816, 7.033, 21.764], [1.929, 3.887, 17.964], [8.054, 5.616, 22.246], [1.012, 0.355, 20.087], [2.802, 4.504, 21.962], [8.055, 0.366, 22.251], [4.557, 9.424, 23.775], [8.054, 9.426, 23.776], [1.057, 9.43, 23.78], [5.676, 6.078, 16.535], [4.883, 4.443, 13.411], [4.833, 8.588, 12.917], [9.465, 4.374, 16.213], [7.956, 1.8, 16.654], [0.656, 1.588, 12.799], [2.956, 0.109, 12.676], [6.241, 7.764, 14.13], [5.3, 9.971, 16.852], [10.377, 10.039, 14.625], [8.411, 5.115, 14.588], [4.444, 3.217, 15.864], [6.796, 4.358, 17.337], [10.218, 6.21, 14.165], [9.542, 8.113, 12.339], [6.211, 0.406, 15.308], [3.838, 3.081, 17.766], [1.776, -0.009, 15.718], [3.668, 8.287, 19.4], [6.256, 2.399, 15.751], [0.977, 9.015, 18.433], [1.043, 2.504, 19.46]]}, "run_times": ["melt and quench of 2 cells with the learned potential PET-MAD, 64 runs (165 atoms): 2,189 to 5,012 s each on 4 vCPUs (AMD EPYC, Intel Xeon).", "r²SCAN relaxation, 127 runs (165 atoms): 136 to 1,533 s each on 16 vCPUs (AMD EPYC, Intel Xeon).", "HSE06 single point, 4 runs (165 atoms): 758 to 1,166 s each on 16 vCPUs (Intel Xeon)."]}